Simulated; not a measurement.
{"property": "migration barrier of a dopant or an impurity", "host": "Ge", "host_structure": "diamond-cubic", "guest": "Zn", "defect": "interstitial Zn", "charge": 0, "unpaired_electrons": 0, "choice_of_charge": "A rough first look in r²SCAN tried the charges +2 and 0. This one was taken as the lowest of those over part of the gap. It needn't be the stable one at a given Fermi level.", "definition": "The highest point of the lowest path that was found on which the guest can travel without end in at least one direction, counted from the defect's lowest form (a form is a relaxed local minimum), at a fixed charge and spin. As for diffusion in equilibrium, the path needn't pass through that form, though a guest that starts there has to get out of it first. The guest may take a host atom's site while that atom stays beside it (within 3.3 Å for the lowest form, unless the path has a lower one, and about 4.7 Å on the way, or 0.3 Å more in the larger cell). It leaves out the energy to form the defect, and any trapping at others.", "method": "Plane-wave PAW DFT in our DFT code, on the host's r²SCAN lattice, with the supercell fixed and all atoms free. Forms were relaxed from many starts and joined by climbing-image elastic bands, in r²SCAN at 420 eV, in 64 sites with 2×2×2 k-points. The search then went on from its low forms and hops in 216 sites with one mean-value k-point. In all it took 71 relaxations and 46 bands in r²SCAN. r²SCAN's barrier is from single points on the deciding structures, at 520 eV with 2×2×2 k-points. HSE06's adds to each of those the change from r²SCAN to HSE06 in the 64-site cell, where both relaxed the forms and the bands. HSE06 had no search of its own. The barrier has no spin polarisation. Single points at 420 eV, with the searches' k-points, then tested the lowest form and the highest saddle against r²SCAN's triplet and, if that lay under 2.5 eV above, against a start with opposite spins. Warnings about magnetism can come from those. There is no zero-point, thermal, spin–orbit or added dispersion term.", "known_errors": "Against measured barriers of interstitials, r²SCAN missed 13 in covalent semiconductors, mostly silicon, by 0.11 eV on average (at worst 0.75 too low); 5 of H, Li and He in TiO₂, SnO₂ and In₂O₃ by 0.42 eV on average (at worst 1.15 too low); and 10 loosely measured ones, most in nitrides, by 0.43 eV on average (at worst 1.15 too low). HSE06 did about as well. None was of a halogen or in HfO₂, ZrO₂ or Al₂O₃, and a measured barrier can include trapping or be along a harder direction. The search can miss a lower form or path. A second one, with other random starts and twice the effort, moved 3 of 97 barriers by over 0.1 eV. VASP, on the same structures, came within 0.02 eV of 18 r²SCAN barriers of closed-shell defects in hosts with a gap, on average, and 0.11 at worst.", "doubts": ["Some of these results are doubtful; see the notes after them."], "migration_barrier_eV": {"r2SCAN": 0.68, "HSE06": 0.84}, "r2SCAN_barrier_is_for_travel": "in all three dimensions", "directions": {"about": "These are r²SCAN's as relaxed, and those by extent count from form A. Directions and planes are in the conventional cell, and stand for their equivalents, which together may span more dimensions than one path does. All but the lowest had a lighter search, and so are upper bounds.", "r2SCAN_barriers_by_extent_of_travel_eV": {"in all three dimensions": 0.62}}, "path": {"about": "Structures and energies here are r²SCAN's as relaxed, before the final single points, and energies count from form A. A letter stands for all of a form's copies by symmetry, and a hop may be taken either way. Up to five of the lowest forms are listed, with those on the path. Other atoms than those named may lie well off their sites.", "forms": {"A": {"r2SCAN_energy_eV": 0.0, "is": "Zn between the sites. Nearest to the guest are 4 Ge at 2.55 to 2.56 Å and 6 Ge at 2.86 to 2.89 Å."}, "B": {"r2SCAN_energy_eV": 0.1, "is": "Zn 0.4 Å from a site of Ge, with a displaced Ge atom 2.3 Å from it. Nearest to the guest are 2 Ge at 2.29 to 2.33 Å and 3 Ge at 2.66 to 2.68 Å."}, "C": {"r2SCAN_energy_eV": 0.62, "is": "Zn on a site of Ge, with a displaced Ge atom 2.6 Å from it. Nearest to the guest are 5 Ge at 2.37 to 2.60 Å."}}, "hops": [{"hop": 1, "between": ["A", "A"], "largest_moves": "Zn by 2.5 Å", "r2SCAN_energies_along_it_eV": [0.0, 0.28, 0.62, 0.41, 0.06, 0.04], "is_the_highest": true}], "a_sequence_of_hops_that_repeats": [1], "at_the_highest_saddle": "Nearest to the guest are 6 Ge at 2.49 to 2.51 Å."}, "r2SCAN_as_relaxed_by_sites_in_the_supercell_eV": {"64": 0.62, "216": 0.62, "64, for the larger cell's form and saddle": 0.62}, "structures": {"about": "The cells are the host's r²SCAN ones. The atoms are those within 4.5 Å of the guest, in Å from it, as r²SCAN relaxed them. The saddle needn't lie beside the lowest form.", "space_group": "Fd-3m (227)", "conventional_cell_ang": [[5.675, 0.0, 0.0], [0.0, 5.675, 0.0], [0.0, 0.0, 5.675]], "supercell_ang": [[0.0, -17.025, 0.0], [-17.025, 0.0, 0.0], [0.0, 0.0, -17.025]], "lowest_form": ["Zn 0.00 0.00 0.00", "Ge -1.47 1.47 -1.47", "Ge 1.47 -1.47 -1.49", "Ge -1.49 -1.47 1.47", "Ge 1.47 1.49 1.47", "Ge -0.01 -2.86 -0.01", "Ge 2.86 0.01 -0.01", "Ge -0.01 0.01 2.86", "Ge -0.01 0.01 -2.89", "Ge -2.89 0.01 -0.01", "Ge -0.01 2.89 -0.01"], "highest_saddle": ["Zn 0.00 0.00 0.00", "Ge 2.24 -0.76 0.75", "Ge -2.24 0.75 -0.76", "Ge -0.77 2.27 0.76", "Ge 0.77 0.76 2.27", "Ge -0.77 -0.76 -2.27", "Ge 0.77 -2.27 -0.76", "Ge -2.11 -2.12 2.12", "Ge 2.11 2.12 -2.12", "Ge -3.57 -0.72 0.72", "Ge 3.57 0.72 -0.72", "Ge -0.71 -0.71 3.57", "Ge 0.71 3.57 -0.71", "Ge -0.71 -3.57 0.71", "Ge 0.71 0.71 -3.57"]}, "notes_on_the_results": {"doubts": ["At the lowest form or the saddle a carrier is only weakly bound, and spreads over much of the supercell."]}, "warnings_in_any_run_including_those_set_aside": {"cutoff_below_recommended": "The cutoff of 420 eV is below the recommended 500 eV.", "neb_end_point": "The last end point has a residual force of 0.154 eV/Å, so the barrier from this end point is underestimated.", "lost_moment": "An atom or the cell lost its initial magnetic moment.", "gap_may_close": "The band gap may be spurious or overestimated because this calculation uses exact exchange with too few k-points."}, "run_times": ["a first look at one charge, with several r²SCAN relaxations side by side, in our DFT code (65 atoms): 448 s on 16 vCPUs (AMD EPYC).", "a stretch of the search, which is many r²SCAN relaxations and elastic bands, in our DFT code, 4 runs (65 atoms): 1,239 to 6,525 s each on 16 vCPUs (AMD EPYC).", "r²SCAN single point, in our DFT code, 2 runs (65 atoms): 75 to 167 s each on 16 vCPUs (AMD EPYC).", "a stretch of the search, which is many r²SCAN relaxations and elastic bands, in our DFT code (217 atoms): 3,243 s on 32 vCPUs (AMD EPYC).", "r²SCAN single point, at the higher cutoff and on the finer mesh, in our DFT code, 3 runs (217 atoms): 474 to 567 s each on 16 vCPUs (AMD EPYC).", "relaxations in r²SCAN and then in HSE06, in our DFT code, 2 runs (65 atoms): 283 to 341 s each on 16 vCPUs (AMD EPYC).", "elastic bands in r²SCAN and then in HSE06, with their ends' relaxations, in our DFT code (65 atoms): 1,274 s on 16 vCPUs (AMD EPYC).", "HSE06 single point, in our DFT code (65 atoms): 289 s on 16 vCPUs (AMD EPYC).", "r²SCAN single points that test a closed shell against spin-polarised states, in our DFT code (217 atoms): 653 s on 32 vCPUs (AMD EPYC).", "r²SCAN and HSE06 single points that test a closed shell against spin-polarised states, in our DFT code, 2 runs (65 atoms): 1,702 to 1,794 s each on 16 vCPUs (AMD EPYC)."]}